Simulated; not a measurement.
{"formula": "Na4Ge2Se5", "space_group": "P-1", "property": "surface energy and band edges", "of": {"face": "(0 0 1)", "termination": "half a plane of Na, with Se at 0.68 Å beneath it as cut"}, "method": {"name": "r²SCAN+rVV10 on a slab, with HSE06 for the band edges that are marked so", "program": "dft", "known_error": "In our tests on ten faces, ionisation energies were on average 0.4 eV off in HSE06 and 0.8 in r²SCAN, and up to 1.1 and 1.7 too low (MgO), and seven faces' affinities 0.3 and 0.4 eV off on average, and up to 0.9 and 1.2; the surface energy is untested."}, "notes": ["The band edges are the crystal's own, and leave out the face's states in the gap.", "The cut leaves half of one plane on each side, and a face that ends in a whole plane can have very different values.", "The cut breaks 16.1 Na–Se (2.96 to 3.12 Å) bonds per nm², for the two new faces together.", "The slab is bare and stoichiometric. A learned potential (PET-OMat) chose its cut and starting positions, from which r²SCAN+rVV10 relaxed it, with its middle held. A reconstruction may have been missed.", "The remaining notes are on the crystal's structure and ground state.", "The gap in r²SCAN+rVV10 is typically 20 to 30% too narrow, by our tests."], "structure": {"cell": {"a": 7.017, "b": 8.034, "c": 10.609, "alpha": 73.48, "beta": 70.9, "gamma": 81.74}, "sites": [["Na", "1a", 0, 0, 0], ["Na", "1h", 0.5, 0.5, 0.5], ["Na", "2i", 0.0858, 0.4803, 0.3148], ["Na", "2i", 0.2045, 0.9998, 0.5923], ["Na", "2i", 0.2728, 0.493, 0.8967], ["Ge", "2i", 0.382, 0.1577, 0.1671], ["Ge", "2i", 0.4258, 0.8428, 0.2299], ["Se", "2i", 0.057, 0.245, 0.1539], ["Se", "2i", 0.1623, 0.7485, 0.43], ["Se", "2i", 0.2558, 0.2463, 0.7451], ["Se", "2i", 0.3555, 0.742, 0.0521], ["Se", "2i", 0.4609, 0.2541, 0.33]], "relaxed_in": "r²SCAN+rVV10", "starting_structure": "a calculated one from the Materials Project", "slab": {"atoms": 132, "thickness_A": 29.1, "surface_cell": {"a": 8.03, "b": 14.03, "gamma": 98.3}}}, "values": {"surface_energy_J_per_m2": 0.39, "ionisation_energy_eV": 4.83, "electron_affinity_eV": 2.61, "ionisation_energy_hse06_eV": 5.1, "electron_affinity_hse06_eV": 2.4, "gap_at_face_eV": 2.05, "filled_surface_states_above_valence_top_eV": 0.16, "tensile_surface_stress_averaged_over_directions_N_per_m": -0.2, "outer_atoms_move_out_from_slab_middle_A": {"Na": -0.23}}, "ground_state": {"method": "r²SCAN+rVV10", "program": "dft", "energy_above_hull_meV_per_atom": 0, "magnetic_order": "none"}, "run_times": {"this_property": ["The learned potential PET-OMat, first guess at the structure, which DFT may not use (22 atoms): 8 s on 4 vCPUs (AMD EPYC).", "The learned potential PET-OMat, screening and relaxations of candidate slabs, 4 runs: from 88 s (at most 128 atoms, 1 face) to 12 min (at most 128 atoms, 18 faces) on 16 vCPUs, summing to 19 min.", "r²SCAN+rVV10 single point, 19 runs: from 6 s (22 atoms, 24 k-points) to 3.6 min (66 atoms, 42 k-points, cell with vacuum) on 16 vCPUs, summing to 28 min.", "r²SCAN+rVV10 relaxation in a fixed cell, 8 runs (cell with vacuum): from 70 s (132 atoms, 2 k-points, 6 steps) to 6.8 min (132 atoms, 4 k-points, 7 steps) on 16 vCPUs, summing to 25 min.", "r²SCAN+rVV10 single point with band energies, 6 runs: from 13 s (22 atoms, 24 k-points, bands at 1 k-point) to 12 min (132 atoms, 6 k-points, bands at 14 k-points, cell with vacuum) on 16 vCPUs, summing to 28 min.", "HSE06 single point with band energies (22 atoms, 24 k-points, bands at 6 k-points): 38 s on 32 vCPUs (Intel Xeon).", "HSE06 single point, 3 runs (88 atoms, cell with vacuum): from 1.9 min (1 k-point) to 9.1 min (2 k-points) on 16 vCPUs, summing to 14 min.", "Together these used 31 vCPU-hours.", "These runs were for 5 cuts of its faces together."]}}